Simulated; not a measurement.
{"formula": "Zr2NiPdCu2Al2", "space_group": "P-4m2", "property": "electric field gradients and quadrupole couplings", "method": {"name": "r²SCAN", "program": "our DFT code", "known_error": "In our tests on 74 crystals, 83 quadrupole couplings of various elements lay typically 10% from the measured ones, and within 25% four times in five, though small ones can be far off."}, "notes": ["The gradients are for atoms at rest. Vzz is the tensor's principal value of largest size. A coupling is the size of eQVzz/h, for the isotope's tabulated quadrupole moment Q (Stone, IAEA, INDC(NDS)-0833, 2021). A site's number counts its element's sites in the structure's order."], "caution": "Some of these results are doubtful; see the notes after them.", "structure": {"cell": {"a": 4.39, "c": 6.283}, "sites": [["Zr", "2g", 0, 0.5, 0.237], ["Ni", "1a", 0, 0, 0], ["Pd", "1c", 0.5, 0.5, 0.5], ["Cu", "1b", 0.5, 0.5, 0], ["Cu", "1d", 0, 0, 0.5], ["Al", "2g", 0, 0.5, 0.754]], "relaxed_in": "r²SCAN", "starting_structure": "a calculated one from the Open Quantum Materials Database"}, "values": {"sites": {"Zr": {"Vzz_1e21_V_per_m2": -0.68, "asymmetry": 0.12, "isotope": "91Zr", "quadrupole_coupling_size_MHz": 2.9, "highest_NQR_line_MHz": 0.867}, "Ni": {"Vzz_1e21_V_per_m2": null}, "Pd": {"Vzz_1e21_V_per_m2": null}, "Cu1": {"Vzz_1e21_V_per_m2": 0.55, "asymmetry": 0.0, "Vzz_axis": "along c", "isotope": "63Cu", "quadrupole_coupling_size_MHz": 2.92, "highest_NQR_line_MHz": 1.46}, "Cu2": {"Vzz_1e21_V_per_m2": -0.18, "asymmetry": 0.0, "Vzz_axis": "along c", "isotope": "63Cu", "quadrupole_coupling_size_MHz": 0.973, "highest_NQR_line_MHz": 0.487}, "Al": {"Vzz_1e21_V_per_m2": 0.11, "asymmetry": 0.02, "isotope": "27Al", "quadrupole_coupling_size_MHz": 0.405, "highest_NQR_line_MHz": 0.121}}}, "ground_state": {"method": "r²SCAN", "program": "our DFT code", "energy_above_hull_meV_per_atom": 20, "magnetic_order": "none"}, "repeats": [{"of": "a calculation of field gradients", "report": ["Where the record gives no value, any figure that this repeat has for it isn't a value either.", "Electric field gradients at Cu, by VASP in r²SCAN, for the crystal at rest. Vzz is the tensor's principal value of largest size, in 10²¹ V/m², and η its asymmetry. C_Q is the size of eQVzz/h, for ⁶³Cu, which has spin 3/2 and Q = −220 mb. Every atom is held where it was in our DFT code's calculation of the field gradients.", "Cu1: Vzz = +0.53 along c and η = 0, so ⁶³Cu has C_Q = 2.82 MHz and its NQR line at 1.41 MHz.", "Cu2: Vzz = −0.170 along c and η = 0, so ⁶³Cu has C_Q = 0.906 MHz and its NQR line at 0.453 MHz.", "Of these sites Cu1 counts, since its gradient is the largest.", "Vzz at other sites: Zr −0.71, Ni +0.11, Pd −0.07, Al +0.12. Vzz at Pd is unsure, since it changes much with the k-points.", "In our tests in r²SCAN, gradients of under 10²¹ V/m² differed between the two codes by 0.09 × 10²¹ or more at one site in ten.", "The number of sites follows from the structure, which the repeat holds, so it isn't checked."]}], "notes_on_the_results": {"notes": ["In 10²¹ V/m², Vzz comes out as +0.1 (asymmetry 0.00) at Ni and −0.04 (asymmetry 0.00) at Pd. That isn't given as a value, since it changes much with the k-points.", "By Löwdin's projections, Cu1's d orbitals hold 9.68 electrons, and dxy + dx²−y² − (dxz + dyz)/2 − dz² is 0.00, with z along the axis of Vzz; Cu2's d orbitals hold 9.70 electrons, and dxy + dx²−y² − (dxz + dyz)/2 − dz² is 0.00, with z along the axis of Vzz. These counts move charge from anions to cations, so they compare only between sites with like neighbours, and to about 0.03 electron. A positive imbalance makes Vzz more positive, but uneven p orbitals, which aren't counted, often outweigh it.", "At Zr and Al, a coarser mesh of k-points may change the gradient by up to a quarter, or by 0.04 × 10²¹ V/m² where it is small."]}, "run_times": {"this_property": ["Our DFT code, r²SCAN single point with electric field gradients (8 atoms, 3,042 k-points): 26 s on 16 vCPUs (AMD EPYC).", "Our DFT code, r²SCAN single point with electric field gradients (8 atoms, 1,400 k-points): 43 s on 4 vCPUs (AMD EPYC).", "Our DFT code, r²SCAN single point (8 atoms, 720 k-points): 33 s on 4 vCPUs (AMD EPYC).", "Together these used 12 vCPU-minutes."]}}